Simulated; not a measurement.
{"formula": "Nb3AlC2", "space_group": "P6_3/mmc", "property": "shifts of the vibrations at Γ with pressure", "method": {"name": "harmonic modes at Γ, from force constants by perturbation theory in r²SCAN, in cells with 2% less and more volume, with the shape and atoms relaxed", "program": "The DFT code, with our own scripts for the modes and their slopes", "known_error": "In our only test on a metal, Sb, the slope was nearly twice the measured one, while in 14 insulators without moments, half of 62 measured slopes, all under 10 cm⁻¹ per GPa, were met within 0.4."}, "notes": ["A Grüneisen parameter is −d ln ν/d ln V, and a slope is that times the frequency over the bulk modulus, both at zero pressure and 0 K.", "In our tests, two codes' Grüneisen parameters differed by up to 0.15 for lines above 170 cm⁻¹, and mostly by up to 0.4 for those from 90 to 150, and none under 90 was compared. For a line near 90 cm⁻¹ that pressure softens fast, they were −5.9 and −4.4.", "In our tests on 20 non-magnetic metals in r²SCAN, 1.5 times the k-points along each axis changed the highest line's Grüneisen parameter by 3% or less in 18, and by 10 and 14% in the other two.", "The k-points can move a metal's low modes far: in our tests a denser mesh raised one by half in one metal, and made a large imaginary one real in another."], "caution": "Some of these results are doubtful; see the notes after them.", "values": {"highest_mode_slope_cm-1_per_GPa": 4.6, "highest_mode_gruneisen_parameter": 1.54, "least_gruneisen_parameter_of_modes_from_50_cm-1": 1.09, "modes": [{"frequency_cm-1": 65, "symmetry": "E2u", "allowed_in": "neither Raman nor infrared", "gruneisen_parameter": 1.9, "slope_cm-1_per_GPa": 0.6, "kinetic_energy_and_motion": "Nb 92%"}, {"frequency_cm-1": 99, "symmetry": "B2u", "allowed_in": "neither Raman nor infrared", "gruneisen_parameter": 2.1, "slope_cm-1_per_GPa": 1.0, "kinetic_energy_and_motion": "Nb 92%"}, {"frequency_cm-1": 102, "symmetry": "E2g", "allowed_in": "Raman", "gruneisen_parameter": 1.5, "slope_cm-1_per_GPa": 0.7, "kinetic_energy_and_motion": "Nb 78%, Al 20%"}, {"frequency_cm-1": 136, "symmetry": "E1g", "allowed_in": "Raman", "gruneisen_parameter": 2.0, "slope_cm-1_per_GPa": 1.3, "kinetic_energy_and_motion": "Nb 98%"}, {"frequency_cm-1": 156, "symmetry": "E1u", "allowed_in": "infrared", "gruneisen_parameter": 1.5, "slope_cm-1_per_GPa": 1.1, "kinetic_energy_and_motion": "Nb 75%, Al 24%"}, {"frequency_cm-1": 164, "symmetry": "B1g", "allowed_in": "neither Raman nor infrared", "gruneisen_parameter": 1.4, "slope_cm-1_per_GPa": 1.1, "kinetic_energy_and_motion": "Nb 82%, Al 17%"}, {"frequency_cm-1": 169, "symmetry": "E2u", "allowed_in": "neither Raman nor infrared", "gruneisen_parameter": 1.6, "slope_cm-1_per_GPa": 1.2, "kinetic_energy_and_motion": "Nb 100%"}, {"frequency_cm-1": 185, "symmetry": "E2g", "allowed_in": "Raman", "gruneisen_parameter": 2.42, "slope_cm-1_per_GPa": 2.1, "kinetic_energy_and_motion": "Al 80%, Nb 20%"}, {"frequency_cm-1": 186, "symmetry": "E1u", "allowed_in": "infrared", "gruneisen_parameter": 2.33, "slope_cm-1_per_GPa": 2.0, "kinetic_energy_and_motion": "Al 67%, Nb 33%"}, {"frequency_cm-1": 211, "symmetry": "A1g", "allowed_in": "Raman", "gruneisen_parameter": 1.75, "slope_cm-1_per_GPa": 1.7, "kinetic_energy_and_motion": "Nb 98%"}, {"frequency_cm-1": 250, "symmetry": "A2u", "allowed_in": "infrared", "gruneisen_parameter": 1.09, "slope_cm-1_per_GPa": 1.3, "kinetic_energy_and_motion": "Nb 93%"}, {"frequency_cm-1": 273, "symmetry": "B2u", "allowed_in": "neither Raman nor infrared", "gruneisen_parameter": 1.3, "slope_cm-1_per_GPa": 1.7, "kinetic_energy_and_motion": "Nb 100%"}, {"frequency_cm-1": 340, "symmetry": "A2u", "allowed_in": "infrared", "gruneisen_parameter": 2.66, "slope_cm-1_per_GPa": 4.3, "kinetic_energy_and_motion": "Al 85%"}, {"frequency_cm-1": 348, "symmetry": "B1g", "allowed_in": "neither Raman nor infrared", "gruneisen_parameter": 2.67, "slope_cm-1_per_GPa": 4.4, "kinetic_energy_and_motion": "Al 83%, Nb 17%"}, {"frequency_cm-1": 564, "symmetry": "E1u", "allowed_in": "infrared", "gruneisen_parameter": 1.19, "slope_cm-1_per_GPa": 3.2, "kinetic_energy_and_motion": "C 92%; stretches Nb–C"}, {"frequency_cm-1": 565, "symmetry": "E2u", "allowed_in": "neither Raman nor infrared", "gruneisen_parameter": 1.18, "slope_cm-1_per_GPa": 3.1, "kinetic_energy_and_motion": "C 92%; stretches Nb–C"}, {"frequency_cm-1": 587, "symmetry": "E2g", "allowed_in": "Raman", "gruneisen_parameter": 1.34, "slope_cm-1_per_GPa": 3.7, "kinetic_energy_and_motion": "C 98%; stretches Nb–C"}, {"frequency_cm-1": 588, "symmetry": "E1g", "allowed_in": "Raman", "gruneisen_parameter": 1.36, "slope_cm-1_per_GPa": 3.8, "kinetic_energy_and_motion": "C 98%; stretches Nb–C"}, {"frequency_cm-1": 608, "symmetry": "A2u", "allowed_in": "infrared", "gruneisen_parameter": 1.51, "slope_cm-1_per_GPa": 4.3, "kinetic_energy_and_motion": "C 92%; stretches Nb–C"}, {"frequency_cm-1": 609, "symmetry": "B2u", "allowed_in": "neither Raman nor infrared", "gruneisen_parameter": 1.53, "slope_cm-1_per_GPa": 4.4, "kinetic_energy_and_motion": "C 92%; stretches Nb–C"}, {"frequency_cm-1": 629, "symmetry": "B1g", "allowed_in": "neither Raman nor infrared", "gruneisen_parameter": 1.52, "slope_cm-1_per_GPa": 4.5, "kinetic_energy_and_motion": "C 98%; stretches Nb–C"}, {"frequency_cm-1": 633, "symmetry": "A1g", "allowed_in": "Raman", "gruneisen_parameter": 1.54, "slope_cm-1_per_GPa": 4.6, "kinetic_energy_and_motion": "C 98%; stretches Nb–C"}], "bulk_modulus_GPa": 212, "percent_change_of_axes_for_1_percent_of_volume": {"a": 0.32, "c": 0.36}}, "structure": {"cell": {"a": 3.113, "c": 19.222}, "sites": [["Nb", "2a", 0, 0, 0], ["Nb", "4f", "1/3", "2/3", 0.1335], ["Al", "2b", 0, 0, 0.25], ["C", "4f", "1/3", "2/3", 0.5688]], "relaxed_in": "r²SCAN", "starting_structure": "a calculated one from the Materials Project"}, "ground_state": {"method": "r²SCAN", "program": "dft", "energy_above_hull_meV_per_atom": 0, "magnetic_order": "none"}, "notes_on_the_results": {"notes": ["If it's really a metal, free electrons largely hide the infrared lines.", "A separate calculation of its harmonic spectrum, by frozen waves, found no imaginary mode at its own wavevectors."]}, "run_times": {"this_property": ["r²SCAN relaxation in a fixed cell, 7 runs (12 atoms, 768 k-points): from 7 s (2 steps) to 21 s (3 steps) on 16 vCPUs (Intel Xeon), summing to 99 s.", "r²SCAN DFPT Γ-point phonons with their ground state, 3 runs (12 atoms, 768 k-points): 7.8 to 10 min each on 16 vCPUs (Intel Xeon), summing to 28 min.", "Together these used 7.8 vCPU-hours."]}}